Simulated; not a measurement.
{"reaction": "AsH2(NHMe) → AsH + MeNH2", "what": "Reductive elimination of H–NHMe from (methylamino)arsine, in the gas", "ligands": {"NHMe": "methylamido"}, "about": "Each species is calculated as one uncharged molecule in vacuum, in its lowest form found, whatever its form in a real solid, liquid or vapour. Molecules are chosen to fill series, and some have never been made.", "series": ["Reductive elimination of H–NHMe from MH2(NHMe), in the gas", "Reductive elimination of H–X from AsH2X, in the gas"], "method": {"program": "The DFT code, in Gaussian basis sets, with all electrons and scalar relativity (X2C).", "structures": "Shapes, conformers and spins were searched with the learned potential OrbMol-v2. The lowest few of each spin were then relaxed in PBE0-D3(BJ), which also gave the harmonic vibrations. That used x2c-TZVPPall on C and H, and the energies' basis on other atoms.", "energies": "Single points on those structures, each with a search for lower electronic states, in x2c-TZVPPall (quadruple zeta from K on) with added diffuse functions, and with no counterpoise correction. Open shells are unrestricted, and so is a singlet where that lowers it. Each species has the spin that is lowest in ωB97M-V, which is the main method. ωB97M(2) is a double hybrid.", "CCSD(T)": "On restricted Hartree–Fock orbitals, in x2c-TZVPPall, plus MP2's change on going to x2c-QZVPPall with added diffuse functions. Hf to Hg instead have cc-pwCVTZ-PP and cc-pwCVQZ-PP, with core potentials. The valence is correlated, with any shells just under it, and the rest is frozen. It isn't extrapolated to a complete basis.", "thermal_terms": "An ideal gas at 1 bar, of rigid rotors with PBE0-D3(BJ)'s unscaled harmonic vibrations. The entropy of modes under about 100 cm⁻¹ is damped by Grimme's formula. Only one conformer counts, so entropies and free energies of floppy molecules are rough. All the methods share these terms, and the spin–orbit shift.", "charges_and_bond_orders": "Intrinsic charges and spin populations come from the DFT code's own form of intrinsic atomic orbitals, and bond orders are Wiberg–Mayer indices in similar orbitals.", "spin_orbit_coupling": "Only degenerate radicals' first-order lowering is counted, from their PBE0 orbitals, or for a free atom from the DFT code's built-in PBE atom."}, "check_against_measurements": "This reaction counts as unchecked, as the check had too few cases like it. On 16 measured enthalpies of reductive elimination (of H2, CH4, SiH4 or a halogen, mostly from groups 13 and 14), ωB97M-V is off by a mean of 11 kJ/mol (3.7%), and passes the marks that were set beforehand.", "check_of_the_search": "Of 139 random reactions that were searched again, with 2.5 times the effort and other random starts, 0 of 263 species and 2 of 32 saddles came out over 4 kJ/mol lower. The largest fall in a barrier was 41 kJ/mol (13%). The reaction enthalpies moved by a mean of 0.1 kJ/mol (0.04%). That leaves out 1 whose repeat hadn't ended.", "products_less_reactants": {"enthalpy_at_298_K_kJ_per_mol": {"ωB97M-V": 121.9, "PBE0-D3(BJ)": 125.7, "r²SCAN-D4": 124.7, "ωB97M(2)": 130.3, "CCSD(T)": 120.7}, "agreement": "The 5 values agree on its sign. They span 10 kJ/mol, or 8% of ωB97M-V's.", "its_parts_kJ_per_mol": {"ωB97M-V electronic energy": 119.9, "spin–orbit shift": -0.7, "PBE0-D3(BJ) zero-point energy": -2.6, "heating to 298 K": 5.3}, "PBE0-D3(BJ)_entropy_at_298_K_J_per_mol_K": 144, "ωB97M-V_Gibbs_energy_at_1_bar_kJ_per_mol": {"298 K": 79, "500 K": 50, "700 K": 21}, "D3(BJ)_dispersion's_part_of_PBE0's_value_kJ_per_mol": 7.3}, "barrier": {"path": "One step, in the reactant's spin, in which a hydrogen moves from the centre to the ligand, which leaves. No other mechanism was searched, and one may be faster. No saddle in the product's spin was searched, nor the crossing to it, so the real rate may be higher or lower by powers of ten.", "search": "It's the lowest found in 16 tries with the learned potential OrbMol-v2, refined in PBE0-D3(BJ). It was followed downhill to both sides in PBE0-D3(BJ) too.", "check_against_measurements": "This reaction counts as unchecked, as the check had too few cases like it. A check on 9 measured activation energies (of β-hydride elimination from alkyls of B, Al and Ga, and of the decay of SiH4, Si2H6 and GeH4) missed its marks, as only 5 gave a saddle in PBE0. With ωB97M-V added for such saddles, 9 of the same cases give one, and ωB97M-V is off by a mean of 10 kJ/mol (6.3%), and most on Si2H6, whose saddle lies under its products. Its changes between like molecules are 83% off, and too few are clear for a verdict.", "notes": ["The saddle is a singlet, and leads to products of that spin or to their complex. Reaching the triplet product needs a change of spin, and a saddle in that spin may lie lower."], "from_the_separate_reactants_to_the_saddle_without_tunnelling": {"enthalpy_at_298_K_kJ_per_mol": {"ωB97M-V": 190.5, "PBE0-D3(BJ)": 181.0, "r²SCAN-D4": 175.5, "ωB97M(2)": 191.3, "CCSD(T)": 186.5}, "agreement": "The 5 values agree on its sign. They span 16 kJ/mol, or 8% of ωB97M-V's.", "its_parts_kJ_per_mol": {"ωB97M-V electronic energy": 197.5, "spin–orbit shift": 0.0, "PBE0-D3(BJ) zero-point energy": -6.9, "heating to 298 K": -0.1}, "PBE0-D3(BJ)_entropy_at_298_K_J_per_mol_K": 1, "ωB97M-V_Gibbs_energy_at_1_bar_kJ_per_mol": {"298 K": 190, "500 K": 190, "700 K": 191}, "D3(BJ)_dispersion's_part_of_PBE0's_value_kJ_per_mol": 0.0}, "saddle_in_PBE0-D3(BJ)": {"imaginary_wavenumber_cm⁻¹": 1535, "breaking": [{"bond": "As–H", "length_Å": 1.645, "order": 0.62}, {"bond": "As–N", "length_Å": 2.024, "order": 0.91}], "forming": [{"bond": "N–H", "length_Å": 1.382, "order": 0.33}], "moving_hydrogen's_intrinsic_charge_e": 0.2, "centre's_intrinsic_charge_e": -0.03, "atoms_Å": "As 0.000 0.000 0.000; H 1.338 0.460 0.563; H 0.505 0.698 -1.402; C 0.152 2.966 -0.156; N -0.192 1.791 -0.923; H -0.032 3.871 -0.742; H 1.215 2.934 0.086; H -0.405 3.022 0.789; H -1.123 1.812 -1.315"}}, "rates": {"method": "Transition-state theory for this one path, with no tunnelling or recrossing. It's capped where the step or its reverse would outrun the collisions of hard spheres 5 Å across. No saddle in the product's spin was searched, nor the crossing to it, so the real rate may be higher or lower by powers of ten. It's the forward rate alone, in the high-pressure limit, so a small molecule at a reactor's pressure can be far slower, and a surface far faster. The rates aren't checked against measurements, and an error of 10 kJ/mol changes one 8-fold at 300 °C. The methods share their entropies, whose error can be tenfold too, and isn't in the spread.", "200 °C": {"log10_of_the_rate_per_s": {"ωB97M-V": -8.0, "PBE0-D3(BJ)": -7.0, "r²SCAN-D4": -6.4, "ωB97M(2)": -8.1, "CCSD(T)": -7.6}, "spread_across_methods_in_powers_of_ten": 1.7, "in_ωB97M-V": {"set_by": "the saddle", "ΔH_kJ_per_mol": 190, "log10_of_the_prefactor_of_exp(−ΔH/RT)_per_s": 13.0}}, "300 °C": {"log10_of_the_rate_per_s": {"ωB97M-V": -4.3, "PBE0-D3(BJ)": -3.4, "r²SCAN-D4": -2.9, "ωB97M(2)": -4.4, "CCSD(T)": -3.9}, "spread_across_methods_in_powers_of_ten": 1.4, "in_ωB97M-V": {"set_by": "the saddle", "ΔH_kJ_per_mol": 190, "log10_of_the_prefactor_of_exp(−ΔH/RT)_per_s": 13.0}}, "400 °C": {"log10_of_the_rate_per_s": {"ωB97M-V": -1.6, "PBE0-D3(BJ)": -0.9, "r²SCAN-D4": -0.5, "ωB97M(2)": -1.7, "CCSD(T)": -1.3}, "spread_across_methods_in_powers_of_ten": 1.2, "in_ωB97M-V": {"set_by": "the saddle", "ΔH_kJ_per_mol": 189, "log10_of_the_prefactor_of_exp(−ΔH/RT)_per_s": 13.0}}}, "species": [{"species": "AsH2(NHMe)", "name": "(methylamino)arsine", "formula": "CH6AsN", "spin": "singlet", "starts_relaxed": {"by the learned potential": 24, "by DFT, until clearly higher": 1}, "in_PBE0-D3(BJ)": {"bonds_to_the_centre": [{"ligand": "H", "count": 1, "distances_Å": {"As–H": 1.522}, "bond_order": 0.97, "relaxed_force_constant_N_per_m": 276, "ligand's_intrinsic_charge_e": -0.04}, {"ligand": "H", "count": 1, "distances_Å": {"As–H": 1.539}, "bond_order": 0.94, "relaxed_force_constant_N_per_m": 251, "ligand's_intrinsic_charge_e": -0.07}, {"ligand": "NHMe", "count": 1, "distances_Å": {"As–N": 1.844}, "bond_order": 0.95, "relaxed_force_constant_N_per_m": 294, "ligand's_intrinsic_charge_e": -0.26}], "angles_degrees": {"H–As–H": [91], "H–As–N": [95, 99]}, "centre's_charge_e": {"intrinsic": 0.37, "Bader": 1.05}, "dipole_moment_D": 1.07, "highest_filled_level_eV": -6.92, "orbital_gap_eV": 6.52, "zero_point_energy_kJ_per_mol": 184.1, "entropy_at_298_K_J_per_mol_K": 304, "strongest_harmonic_infrared_bands_[cm⁻¹,km/mol]": [[531, 85], [1152, 38], [2084, 168], [2177, 112], [2985, 67]], "atoms_Å": "As 0.000 0.000 0.000; H 0.362 0.121 1.473; H 1.448 0.329 -0.404; C 0.080 2.829 0.231; N -0.738 1.686 -0.115; H -0.498 3.750 0.115; H 0.999 2.919 -0.365; H 0.375 2.755 1.280; H -1.183 1.797 -1.015"}}, {"species": "AsH", "name": "arsenic monohydride", "formula": "HAs", "spin": "triplet", "⟨S²⟩_in_ωB97M-V": 2.004, "spins_tried": ["singlet", "triplet"], "starts_relaxed": {"by the learned potential": 18, "by DFT, until clearly higher": 2}, "in_PBE0-D3(BJ)": {"bonds_to_the_centre": [{"ligand": "H", "count": 1, "distances_Å": {"As–H": 1.528}, "bond_order": 1.0, "relaxed_force_constant_N_per_m": 274, "ligand's_intrinsic_charge_e": -0.01}], "centre's_charge_e": {"intrinsic": 0.01, "Bader": 0.28}, "centre's_intrinsic_spin_population": 2.05, "dipole_moment_D": 0.14, "highest_filled_level_eV": -6.99, "orbital_gap_eV": 4.14, "zero_point_energy_kJ_per_mol": 12.9, "entropy_at_298_K_J_per_mol_K": 208, "strongest_harmonic_infrared_bands_[cm⁻¹,km/mol]": [[2162, 119]], "atoms_Å": "As 0.000 0.000 0.000; H -1.428 -0.419 0.349"}}, {"species": "MeNH2", "name": "methylamine", "formula": "CH5N", "smiles": "CN", "spin": "singlet"}], "run_times": ["search over shapes, conformers and spins, with the learned potential OrbMol-v2, 3 runs (2 to 9 atoms): 12 to 60 s each on 4 vCPUs (AMD EPYC, Intel Xeon).", "PBE0-D3(BJ) relaxations and vibrations, in the DFT code, 3 runs (2 to 9 atoms): 11 to 95 s each on 4 vCPUs (AMD EPYC).", "single points in four functionals, with PBE0's charges and bond orders, in the DFT code, 4 runs (2 to 9 atoms): 10 to 72 s each on 4 vCPUs (AMD EPYC).", "CCSD(T) in a triple-zeta basis, and MP2 in a quadruple-zeta one, in the DFT code, 2 runs (9 atoms): 26 to 29 s each on 8 vCPUs (AMD EPYC).", "CCSD(T) in a triple-zeta basis, and MP2 in a quadruple-zeta one, in the DFT code, 2 runs (2 to 7 atoms): 4 to 5 s each on 4 vCPUs (AMD EPYC).", "search for the saddle point, with the learned potential OrbMol-v2 (9 atoms): 81 s on 4 vCPUs (AMD EPYC).", "PBE0-D3(BJ) saddle search and vibrations, in the DFT code (9 atoms): 156 s on 4 vCPUs (AMD EPYC)."]}